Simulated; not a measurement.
{"formula": "In2O3", "crystal": "In2O3", "space_group": "Ia-3", "property": "how much a point defect lowers the lattice thermal conductivity", "of": {"defect": "F between the atoms", "charge": -1, "unpaired_electrons": 0, "masses_amu": {"F": 19.0}, "1e20_per_cm3_as_percent_of_the_atoms": 0.13}, "series": ["Defects between the atoms in In2O3, at a charge of −1, as scatterers of heat", "F between the atoms in In2O3, at each charge, as a scatterer of heat", "F between the atoms in different crystals, at a charge of −1, as a scatterer of heat"], "method": {"programs": "VASP 6.6.1 for the forces, phono3py 4.13 for three-phonon scattering and the Boltzmann equation, FourPhonon 1.3 for four-phonon scattering, and our own scripts for the sum over the three lowest branches, isotope scattering (by Tamura's formula), relaxations, force constants and T-matrix", "steps": ["The defect's spin and starting structure were taken from a separate search of ours in VASP, among several structures.", "It was relaxed in r²SCAN in supercells of 80 and 160 sites, and from r²SCAN's structure in HSE06 and in PBEsol in 80, each at that method's own lattice constants, in a uniform background charge. Its distances and stretching constants are given for the large supercell in r²SCAN, and for the small one in the other two.", "In each of those, force constants were calculated for the guest and its first neighbours, and for any far-moved or spin-bearing atoms and their neighbours, by moves of ±0.02 Å, with symmetry used for equivalent atoms. In r²SCAN's small supercell that was done for the nearest 14 atoms, out to about the second neighbours, and every method takes the outer ones' part from there. HSE06 and PBEsol take the change from the small supercell to the large one from r²SCAN. Further out, to about 9 Å, the change in the force constants comes from the defect's strain and the pure crystal's third-order constants.", "Each phonon's rate of scattering is the T-matrix's, which holds to all orders for one defect in an endless crystal (after Mingo and others, 2010). It's averaged over the defect's orientations, multiplied by the concentration, and added to the phonon's other rates. A rate that is given for a frequency is a weighted mean over the phonons within about 12% of it, each scaled to it as the fourth power (or within about 20% and as the square, for the pure crystal's). So near a sharp resonance it can be far from the rate at that very frequency. Mass and bonds interfere, so their separate parts don't add up to the whole. A resonance here is a frequency at which one scattering channel's phase shift rises through an odd multiple of π/2, where that channel scatters as strongly as it can. It may be sharp or very broad, and is counted only if the shift goes on by at least 0.1π before it falls back. The shifts are found with the crystal's spectrum smoothed over about 0.2% of its highest frequency, so a resonance that needs a sharper feature of that spectrum, such as a flat band's edge, isn't counted. In 200 tests on coarser grids of frequencies and wavevectors, 96% gave the same result within 3%. In the others the lowest resonance moved by up to 60%, or was found on only one grid.", "The pure crystal was relaxed in each method, at 0 K and with no thermal expansion. HSE06's was relaxed in r²SCAN with the hybrid's change in the forces and stress added, as found in a supercell of 80 atoms.", "Its harmonic force constants come from moving each atom by ±0.02 Å, in r²SCAN in a supercell of 160 atoms. HSE06's and PBEsol's are those, plus the method's own difference from r²SCAN in 80 atoms. Each supercell has one k-point, away from Γ, and a cutoff of 420 eV. The dipoles' long-range part has VASP's Born charges in PBEsol, and the electronic permittivity in r²SCAN from our DFT code. It's multiplied by 1.06 in HSE06 and 0.88 in PBEsol, as fitted to their distant force constants.", "Its third- and fourth-order constants were fitted to the forces in small, randomly shaken supercells, in r²SCAN and in PBEsol. HSE06 has no fit of its own. It takes r²SCAN's, with the third order multiplied by 1.03, the ratio of the two methods' cubic forces in one shaken supercell.", "The conductivity is the lattice's alone, with three-phonon, four-phonon and natural isotope scattering, and is a mean over directions unless one is named. Relaxation times were summed over a mesh of 343 wavevectors, except in the three lowest branches, which our own script summed over 6,000 distinct ones that crowd towards Γ. There the three- and four-phonon rates are interpolated, with the three-phonon ones near Γ calculated on meshes two and four times as fine. For longer waves than were calculated, both are taken to fall as the square of the frequency. What the full solution of the Boltzmann equation adds to the relaxation times' result was taken from a mesh of 125 wavevectors, and the tunnelling between branches was added."], "known_error": "This method missed our pass mark against measurements at 300 K. For 11 impurities that give few free carriers, r²SCAN's added thermal resistivity is typically off by a factor of 1.6, either way, where the mark was 1.5. The worst three are off by 2.5 to 3, and the conductivity itself typically by 22%. Of 21 pairs of their samples that differ clearly, 15 are in the right order. A twelfth impurity gave no result. No oxide or interstitial is in that check. It's much worse for dopants that give free carriers. For five in Si, 3C-SiC and GaN, the measured added resistivity is typically four times r²SCAN's, and can be far more, probably because the carriers' own scattering is left out. So these values aren't those of a crystal with that many free carriers. The change in the force constants is cut off beyond the nearest atoms, in every method alike. Against r²SCAN's own forces for a frozen sound wave, on ten dopants, that put the bonds' part of the scattering off by about 10% in the middle of the acoustic band, and by a typical factor of 1.5 (2.7 at worst) at the lowest frequencies tested, either way. Against published calculations of 12 defects, r²SCAN's added resistivity is within 40% for nine. For three shallow dopants it's about two to four times smaller than theirs, which we haven't explained."}, "results": {"r²SCAN": {"mean_conductivity_at_300_K_without_free_carriers_W_per_m_K": {"pure": 12.9, "1e17 per cm³": 12.9, "1e18 per cm³": 12.9, "1e19 per cm³": 12.8, "1e20 per cm³": 12.1, "1e21 per cm³": 8.61}, "defects_per_cm3_that_lower_it_by": {"a tenth": 1.7e+20, "half": "over 1e21"}, "with_1e20_defects_per_cm3": {"fall_at_300_K_percent": 6.4, "added_thermal_resistivity_at_300_K_m_K_per_kW": 5.3, "conductivity_at_300_K_with_part_of_the_scattering_W_per_m_K": {"the change of the bonds alone, as if the guest had no mass": 12.1}, "other_conductivities_W_per_m_K": {"at 200 K": {"pure": 22.4, "with_defects": 19.9}, "at 400 K": {"pure": 9.29, "with_defects": 8.88}, "at 600 K": {"pure": 6.12, "with_defects": 5.96}, "with boundaries that limit free paths to 20 nm, at 300 K": {"pure": 3.85, "with_defects": 3.65}, "with boundaries that limit free paths to 100 nm, at 300 K": {"pure": 6.41, "with_defects": 5.99}, "with boundaries that limit free paths to 1000 nm, at 300 K": {"pure": 10.1, "with_defects": 9.44}}, "below_which_half_of_the_heat_is_carried_by_relaxation_times_at_300_K": {"frequency_THz": {"pure": 1.6}, "free_path_nm": {"pure": 140}}, "mean_scattering_rates_of_phonons_at_300_K_per_ns": {"0.5 THz": {"by_the_defects": 0.031, "by_their_bonds_alone": 0.03, "in_the_pure_crystal": 4.0}, "1 THz": {"by_the_defects": 0.4, "by_their_bonds_alone": 0.39, "in_the_pure_crystal": 14}, "1.5 THz": {"by_the_defects": 1.7, "by_their_bonds_alone": 1.6, "in_the_pure_crystal": 30}, "2 THz": {"by_the_defects": 4.9, "by_their_bonds_alone": 4.6, "in_the_pure_crystal": 52}, "3 THz": {"by_the_defects": 22, "by_their_bonds_alone": 21, "in_the_pure_crystal": 110}, "4 THz": {"by_the_defects": 32, "by_their_bonds_alone": 26, "in_the_pure_crystal": 190}}}, "lowest_resonance": "none up to 4.8 THz, below which over 90% of the pure crystal's heat is carried", "the_guest's_neighbours": [{"to": "3 In", "distance_Å": 2.24, "stretching_constant_eV_per_Å2": 3.0}, {"to": "1 In", "distance_Å": 2.42, "stretching_constant_eV_per_Å2": 0.1}, {"to": "3 O", "stretching_constant_eV_per_Å2": 4.3}, {"to": "3 O", "distance_Å": 2.55, "stretching_constant_eV_per_Å2": 3.3}], "principal_stiffnesses_against_moving_that_atom_alone_eV_per_Å2": {"F": [4.9, 11.4, 11.4]}}, "HSE06": {"mean_conductivity_at_300_K_without_free_carriers_W_per_m_K": {"pure": 12.3, "1e17 per cm³": 12.3, "1e18 per cm³": 12.3, "1e19 per cm³": 12.2, "1e20 per cm³": 11.6, "1e21 per cm³": 8.4}, "defects_per_cm3_that_lower_it_by": {"a tenth": 1.8e+20, "half": "over 1e21"}, "with_1e20_defects_per_cm3": {"fall_at_300_K_percent": 5.9, "added_thermal_resistivity_at_300_K_m_K_per_kW": 5.1, "conductivity_at_300_K_with_part_of_the_scattering_W_per_m_K": {"the change of the bonds alone, as if the guest had no mass": 11.6}, "other_conductivities_W_per_m_K": {"at 200 K": {"pure": 21.1, "with_defects": 19.0}, "at 400 K": {"pure": 8.93, "with_defects": 8.56}, "at 600 K": {"pure": 5.99, "with_defects": 5.84}, "with boundaries that limit free paths to 20 nm, at 300 K": {"pure": 3.85, "with_defects": 3.66}, "with boundaries that limit free paths to 100 nm, at 300 K": {"pure": 6.29, "with_defects": 5.9}, "with boundaries that limit free paths to 1000 nm, at 300 K": {"pure": 9.77, "with_defects": 9.14}}, "below_which_half_of_the_heat_is_carried_by_relaxation_times_at_300_K": {"frequency_THz": {"pure": 1.6}, "free_path_nm": {"pure": 130}}, "mean_scattering_rates_of_phonons_at_300_K_per_ns": {"0.5 THz": {"by_the_defects": 0.029, "by_their_bonds_alone": 0.029, "in_the_pure_crystal": 4.2}, "1 THz": {"by_the_defects": 0.38, "by_their_bonds_alone": 0.37, "in_the_pure_crystal": 14}, "1.5 THz": {"by_the_defects": 1.6, "by_their_bonds_alone": 1.5, "in_the_pure_crystal": 32}, "2 THz": {"by_the_defects": 4.4, "by_their_bonds_alone": 4.1, "in_the_pure_crystal": 55}, "3 THz": {"by_the_defects": 22, "by_their_bonds_alone": 20, "in_the_pure_crystal": 120}, "4 THz": {"by_the_defects": 36, "by_their_bonds_alone": 30, "in_the_pure_crystal": 210}}}, "lowest_resonance": "none up to 4.8 THz, below which over 90% of the pure crystal's heat is carried", "the_guest's_neighbours": [{"to": "3 In"}, {"to": "3 O", "distance_Å": 2.44, "stretching_constant_eV_per_Å2": 4.7}, {"to": "1 In", "stretching_constant_eV_per_Å2": -0.4}, {"to": "3 O", "distance_Å": 2.54, "stretching_constant_eV_per_Å2": 3.4}], "principal_stiffnesses_against_moving_that_atom_alone_eV_per_Å2": {"F": [5.0, 11.3, 11.3]}}, "PBEsol": {"mean_conductivity_at_300_K_without_free_carriers_W_per_m_K": {"pure": 12.2, "1e17 per cm³": 12.2, "1e18 per cm³": 12.2, "1e19 per cm³": 12.1, "1e20 per cm³": 11.5, "1e21 per cm³": 8.29}, "defects_per_cm3_that_lower_it_by": {"a tenth": 1.8e+20, "half": "over 1e21"}, "with_1e20_defects_per_cm3": {"fall_at_300_K_percent": 6.0, "added_thermal_resistivity_at_300_K_m_K_per_kW": 5.3, "conductivity_at_300_K_with_part_of_the_scattering_W_per_m_K": {"the change of the bonds alone, as if the guest had no mass": 11.5}, "other_conductivities_W_per_m_K": {"at 200 K": {"pure": 21.1, "with_defects": 18.9}, "at 400 K": {"pure": 8.81, "with_defects": 8.44}, "at 600 K": {"pure": 5.85, "with_defects": 5.7}, "with boundaries that limit free paths to 20 nm, at 300 K": {"pure": 3.67, "with_defects": 3.49}, "with boundaries that limit free paths to 100 nm, at 300 K": {"pure": 6.1, "with_defects": 5.72}, "with boundaries that limit free paths to 1000 nm, at 300 K": {"pure": 9.62, "with_defects": 8.99}}, "below_which_half_of_the_heat_is_carried_by_relaxation_times_at_300_K": {"frequency_THz": {"pure": 1.5}, "free_path_nm": {"pure": 130}}, "mean_scattering_rates_of_phonons_at_300_K_per_ns": {"0.5 THz": {"by_the_defects": 0.032, "by_their_bonds_alone": 0.032, "in_the_pure_crystal": 4.2}, "1 THz": {"by_the_defects": 0.43, "by_their_bonds_alone": 0.41, "in_the_pure_crystal": 14}, "1.5 THz": {"by_the_defects": 1.8, "by_their_bonds_alone": 1.7, "in_the_pure_crystal": 31}, "2 THz": {"by_the_defects": 5.1, "by_their_bonds_alone": 4.8, "in_the_pure_crystal": 56}, "3 THz": {"by_the_defects": 21, "by_their_bonds_alone": 20, "in_the_pure_crystal": 120}, "4 THz": {"by_the_defects": 29, "by_their_bonds_alone": 24, "in_the_pure_crystal": 190}}}, "lowest_resonance": "none up to 4.6 THz, below which over 90% of the pure crystal's heat is carried", "the_guest's_neighbours": [{"to": "3 In"}, {"to": "3 O", "distance_Å": 2.44, "stretching_constant_eV_per_Å2": 4.3}, {"to": "1 In", "stretching_constant_eV_per_Å2": -0.1}, {"to": "3 O", "distance_Å": 2.55}], "principal_stiffnesses_against_moving_that_atom_alone_eV_per_Å2": {"F": [4.8, 10.6, 10.6]}}}, "structure": {"host": {"cell_in_Å": {"r²SCAN": {"a": 10.176}, "HSE06": {"a": 10.151}, "PBEsol": {"a": 10.17}}, "sites_in_r²SCAN": [["In", "8a", 0.0, 0.0, 0.0], ["In", "24d", 0.2838, 0.0, 0.25], ["O", "48e", 0.0954, 0.1402, 0.6321]], "starting_structure": "a measured one from the Crystallography Open Database"}, "the_guest's_place_in_r²SCAN_as_fractions_of_the_cell": [0.644, 0.644, 0.644], "nearby_atoms_in_r²SCAN_in_Å_from_the_guest_with_x_along_a_and_y_in_the_plane_of_a_and_b": [["F", 0.0, 0.0, 0.0], ["In", 1.39, -1.41, 1.04], ["In", 1.04, 1.39, -1.41], ["In", -1.41, 1.04, 1.39], ["In", -1.39, -1.39, -1.39], ["O", -0.59, 2.38, -0.1], ["O", -0.1, -0.59, 2.38], ["O", 2.38, -0.1, -0.59], ["O", -2.55, -0.01, -0.11], ["O", -0.11, -2.55, -0.01], ["O", -0.01, -0.11, -2.55], ["O", 2.65, -0.04, 2.25], ["O", 2.25, 2.65, -0.04], ["O", -0.04, 2.25, 2.65]]}, "notes": {"on all the methods": ["These values are for this defect alone, spread at random, with no clusters or precipitates. The higher concentrations may be far more than the crystal can dissolve.", "A charged defect comes with free carriers or with other defects that balance its charge, and their own scattering is left out, as is any heat that carriers conduct. For a shallow dopant, the free carriers can scatter more than the dopant does.", "The charge's pull on the ions is included only within the supercell. In 16 tests in r²SCAN, carrying it on to 11 Å by Coulomb's law typically raised the added resistivity by about 10% (from −4 to +21%), so it's probably a little low here, unless other charges screen that pull. The rates at the lowest frequencies typically rose by half, and at most nearly threefold, while some others fell. In 56 more tests it moved the lowest resonance by over 10% in about a tenth, and at most by a factor of two.", "Spin–orbit coupling is left out.", "In r²SCAN, the added resistivity at 1e20 per cm³ changes by 2.9% without the finest mesh of wavevectors, by relaxation times, and by 0.17% if the second neighbours' own force constants come from the strain alone.", "The pure crystal's own force constants and scattering rates were calculated once beforehand, in 3,267 core-hours, which the runs below leave out.", "VASP prints its BRMIX warning once in a charged cell's first, rough run, since that starts from neutral atoms' density. That one is harmless."]}, "run_times": ["r²SCAN relaxation in VASP (81 atoms): 881 s on 16 vCPUs (AMD EPYC).", "r²SCAN force constants in VASP, 2 runs (81 atoms): 1,776 to 1,907 s each on 16 vCPUs (AMD EPYC).", "the change in the force constants, and the supercell's stability, 4 runs: 2 s each on 4 vCPUs (AMD EPYC, Intel Xeon).", "r²SCAN relaxation in VASP, 2 runs (161 atoms): 974 to 2,064 s each on 32 vCPUs (AMD EPYC).", "r²SCAN force constants in VASP, 5 runs (161 atoms): 3,004 to 5,511 s each on 32 vCPUs (AMD EPYC, Intel Xeon).", "the T-matrix, and the Boltzmann equation in phono3py, 3 runs: 286 to 312 s each on 16 vCPUs (AMD EPYC, Intel Xeon).", "the scattering's phase shifts, for any resonances, 3 runs: 66 to 87 s each on 16 vCPUs (AMD EPYC, Intel Xeon).", "HSE06 relaxation in VASP (81 atoms): 638 s on 32 vCPUs (Intel Xeon).", "HSE06 force constants in VASP, 5 runs (81 atoms): 1,417 to 2,219 s each on 32 vCPUs (AMD EPYC, Intel Xeon).", "PBEsol relaxation in VASP (81 atoms): 168 s on 16 vCPUs (AMD EPYC).", "PBEsol force constants in VASP (81 atoms): 1,659 s on 16 vCPUs (AMD EPYC)."]}